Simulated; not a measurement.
{"title": "the dangling bond of (*Ge)₂(*SiH)Ge• taking F from C₂F₆, on Si₀.₅Ge₀.₅(100)-(2×1), with one H on each dimer atom", "sort": "a dangling bond's halogenation", "process": "chemical etching, by neutral molecules or atoms in a vacuum, with no ions, light or solvent", "equation": "(*Ge)₂(*SiH)Ge• + C₂F₆(g) → (*Ge)₂(*SiH)GeF + CF₃(CF₂)(g)", "notation": "A star marks an atom that is bound to the rest of the solid, a dot a dangling bond, and (g) one molecule or atom in the gas.", "surface": "Si₀.₅Ge₀.₅(100)-(2×1), with one H on each dimer atom. On the reacting Ge atom, H was taken off, which leaves a dangling bond.", "molecules": ["C₂F₆, hexafluoroethane"], "series": [{"series": "A dangling bond takes a halogen from a molecule (the surface: Si₀.₅Ge₀.₅(100)-(2×1), with one H on each dimer atom; the site: 1; the atom's end groups: none; the atom's bonds to the solid: 3)", "what_changes": "the etchant", "here": "C₂F₆"}, {"series": "A dangling bond takes a halogen from a molecule (the etchant: C₂F₆; the atom's end groups: none; the atom's bonds to the solid: 3)", "what_changes": "the surface and its site", "here": "Si₀.₅Ge₀.₅(100)-(2×1), with one H on each dimer atom; site 1; (*Ge)₂(*SiH)Ge"}], "method": {"slab": "The slab was cut from the bulk crystal, with 7 atomic layers and an H-capped back. The lowest 2 layers and their H are held. For this record DFT relaxed all but the 32 held atoms of the slab's 79 (Ge₂₈Si₂₈H₂₃), in a periodic cell of 11.07 by 11.07 Å at 90° (1.22 nm²) that is 27.5 Å high. The cell's sides and the held atoms' places were set beforehand, with our DFT code, another plane-wave PAW code.", "dft": "Plane-wave PAW DFT in VASP 6.6.1, with a cutoff of 500 eV, a 2×2 mesh of k-points shifted from Γ by 0.5 and 0.5 of a step, Gaussian smearing of 0.01 eV and a dipole correction. Each gas is one molecule in a box, at the same cutoff. The PAW datasets are VASP's C_GW_new, F_GW_new, Ge_GW, Ge_d, H_GW and Si, whose projectors are applied in real space on slabs. Of an element's two, the one with the d shell as valence is for its atoms in the bonds that the search named, those that leave, those bound to N, O or F before the step, and a gas's. Structures were converged on r²SCAN+rVV10's own forces, to 0.03 eV/Å unless a doubt says otherwise, by our optimiser, in which a learned potential only chooses the next point. Each energy is then a single point from a fresh start, with its total moment held at a whole number. Where a closed shell on a slab had orbitals that polarise easily, or a narrow gap, a start with opposed moments was tried too, and a triplet if that won, if the gap was narrow or, in r²SCAN+rVV10, if one atom had filled and empty levels close together. A molecule with a small gap was tried at other total moments. Other methods began from r²SCAN+rVV10's moments, and on a slab kept an open shell's total. The lowest state is given, and that search can miss a lower one. The values in HSE06-D3(BJ), rev-vdW-DF2 and RPBE are such single points on r²SCAN+rVV10's structures, and not those methods' own minima or saddles. RPBE has no dispersion term, so can put a state that dispersion binds, as it does a large adsorbed molecule, far too high. Short launches in RPBE start each run, seed its spins, and print the charges of r²SCAN+rVV10's orbitals, which they then hold still. Their energies and forces, of which VASP can warn, aren't used. HSE06's exact exchange is on VASP's coarser grid (PRECFOCK = Fast), which by an estimate puts about 1% of such cases off by 0.02 to 0.05 eV, or over 10% of a small value.", "search": "Paths were searched with the potential PET-MAD (PET-MAD-S 1.6, learned from r²SCAN without spin), with D3(BJ) added. From 1 choice of reacting atoms it relaxed 112 poses with the bonds half made, tried to climb from 16 of them to saddles, and drove the bonds from 10 other starts, and found 23 paths, repeats included. One of the lowest paths was then tried in DFT. Each saddle has a negative curvature in DFT, and was followed down on both sides. A lower path, or another reaction altogether, may exist. Any barrier between the gas and the path's start wasn't searched for in DFT. Beside those counts, a second search from 40 new starts, with another learned potential, offered DFT one further path. The path that is given came from it. The lowest product was also sought by a second search, from new starts.", "clusters": "A value “on a cluster” is the slab's in HSE06-D3(BJ), plus the named method's less HSE06-D3(BJ)'s on C2H9F6Ge3Si, which is cut from each structure around the reacting atoms, with H on its 8 cut bonds. A gas is its own cluster. Those runs are PySCF's, all-electron and scalar-relativistic (X2C), with density fitting and no counterpoise correction. The functionals are in x2c-TZVPPall with added diffuse functions, and the VV10 and rVV10 terms are evaluated on densities that were converged without them. Whatever the cluster leaves out, such as most of a molecule's binding by dispersion, stays the hybrid's. As a test of the cut, the change from r²SCAN+rVV10 to HSE06-D3(BJ) in the barrier differs by 0.02 eV between cluster and slab, or 1% of that value. In six steps of deposition, ωB97M-V's values on a cluster lay a mean 0.07 eV (6%) from its values on the whole slab in our DFT code, mostly binding more, and 0.19 eV (25%) for one adsorption.", "zero_point_terms": "They are harmonic, from the vibrations of 13 atoms at and around the reacting bonds, with all the others held. DFT's are from central differences of 0.03 Å, which soften the turning of an X–H, so that a free H₂'s or HF's reads up to about 200i cm⁻¹. "}, "known_errors": ["For five abstractions of H from silanes and germane by H or Br atoms in the gas, whose measured activation energies are 0.03 to 0.22 eV, r²SCAN+rVV10 and HSE06-D3(BJ) gave no barrier, and CCSD(T) on r²SCAN+rVV10's paths was 67% too low, so all missed our mark. These checks, and any counts of repeated searches, are from calculations in our DFT code, another code. The quickest 26 of 28 steps that were searched afresh in both codes had the same sort of outcome, though in one a search found only a part of the path. Their r²SCAN+rVV10 barriers and other energies differed by a mean 0.018 eV (under 2%), and by at most 0.05 eV but for two reaction energies (0.13 and 0.28 eV), whose searches probably found different products. The other 2 weren't compared.", "In a random 44 steps with a whole barrier, a harder search from another seed moved that by a mean 0.04 eV (3%), and lowered no highest saddle by over 0.05 eV, but in two it found only a barrier 0.3 or 0.5 eV (5 or 48%) higher. Of eight with a partial or stray path, it lowered one by 1.05 eV (75% of those barriers' mean). Of 11 with no barrier, it gave a saddle in one. ", "Energies are electronic ones, extrapolated to no smearing, with no zero-point, thermal or entropy terms and no spin–orbit coupling. They hold for this slab and coverage, and the slab's size wasn't varied for this case."], "doubts": ["Semilocal DFT spreads an unpaired electron too widely, which usually lowers a radical's barriers, and can remove them.", "The alloy is one random arrangement, with each layer half Ge and every dimer Si–Ge, whereas Ge gathers at a real face."], "reacting_bonds": {"mechanism_searched": "The reacting Ge atom takes F from the molecule, whose rest leaves as a radical.", "site_and_mechanism": "directly", "bonds_to_form": ["Ge52–F80"], "bonds_to_break": ["F80–C81"]}, "outcome": "One saddle was found on the path.", "values": [{"quantity": "barrier", "definition": "The energy of the saddle less that of the path's start.", "eV": {"r²SCAN+rVV10": 1.3, "HSE06-D3(BJ)": 1.54, "rev-vdW-DF2": 1.09, "RPBE": 1.12, "ωB97M-V on a cluster": 1.74}, "agreement": "The slab's 3 methods with dispersion span 0.45 eV, or 35% of r²SCAN+rVV10's value.", "zero_point_term_to_add_eV": {"r²SCAN+rVV10": -0.09}}, {"quantity": "saddle's energy from the gas", "definition": "The energy of the saddle less that of the reactants apart. It's negative where the saddle lies below the gas's level.", "eV": {"r²SCAN+rVV10": 1.06, "HSE06-D3(BJ)": 1.34, "rev-vdW-DF2": 0.87, "RPBE": 1.25, "ωB97M-V on a cluster": 1.54}, "agreement": "The slab's 3 methods with dispersion agree on the sign, and span 0.47 eV, or 44% of r²SCAN+rVV10's value. RPBE, without dispersion, has the same sign as r²SCAN+rVV10.", "zero_point_term_to_add_eV": {"r²SCAN+rVV10": -0.08}}, {"quantity": "reverse barrier", "definition": "The energy of the saddle less that of the path's end.", "eV": {"r²SCAN+rVV10": 0.87, "HSE06-D3(BJ)": 1.02, "rev-vdW-DF2": 0.6, "RPBE": 0.71, "ωB97M-V on a cluster": 1.19}, "agreement": "The slab's 3 methods with dispersion span 0.42 eV, or 48% of r²SCAN+rVV10's value.", "zero_point_term_to_add_eV": {"r²SCAN+rVV10": -0.02}}, {"quantity": "largest rise", "definition": "Each method's own largest rise from one state to a later one, between the reactants and the products, among the states that it calculated. In r²SCAN+rVV10 it's from the path's start to the saddle.", "eV": {"r²SCAN+rVV10": 1.3, "HSE06-D3(BJ)": 1.54, "rev-vdW-DF2": 1.09, "RPBE": 1.25, "ωB97M-V on a cluster": 1.74}, "agreement": "The slab's 3 methods with dispersion span 0.45 eV, or 35% of r²SCAN+rVV10's value.", "zero_point_term_to_add_eV": {"r²SCAN+rVV10": -0.09}}, {"quantity": "adsorption energy", "definition": "The energy of the path's start less that of the reactants apart. It's negative where the gas binds, before it reacts. Only places near the reacting sites were searched.", "eV": {"r²SCAN+rVV10": -0.24, "HSE06-D3(BJ)": -0.2, "rev-vdW-DF2": -0.22, "RPBE": 0.13, "ωB97M-V on a cluster": -0.2}, "agreement": "The slab's 3 methods with dispersion agree on the sign, and span 0.04 eV, or 17% of r²SCAN+rVV10's value. RPBE, without dispersion, has the opposite sign to r²SCAN+rVV10.", "zero_point_term_to_add_eV": {"r²SCAN+rVV10": 0.01}}, {"quantity": "reaction energy", "definition": "The energy of the products apart less that of the reactants apart. It's negative where the step releases energy. The surface after was relaxed from this path's end, and may not be in its lowest form.", "eV": {"r²SCAN+rVV10": 0.47, "HSE06-D3(BJ)": 0.56, "rev-vdW-DF2": 0.52, "RPBE": 0.4, "ωB97M-V on a cluster": 0.6}, "agreement": "The slab's 3 methods with dispersion agree on the sign, and span 0.09 eV, or 19% of r²SCAN+rVV10's value. RPBE, without dispersion, has the same sign as r²SCAN+rVV10.", "zero_point_term_to_add_eV": {"r²SCAN+rVV10": -0.07}}, {"quantity": "reaction energy before anything leaves", "definition": "The energy of the path's end less that of the reactants apart.", "eV": {"r²SCAN+rVV10": 0.18, "HSE06-D3(BJ)": 0.32, "rev-vdW-DF2": 0.27, "RPBE": 0.54, "ωB97M-V on a cluster": 0.35}, "agreement": "The slab's 3 methods with dispersion agree on the sign, and span 0.14 eV, or 78% of r²SCAN+rVV10's value. RPBE, without dispersion, has the same sign as r²SCAN+rVV10.", "zero_point_term_to_add_eV": {"r²SCAN+rVV10": -0.05}}, {"quantity": "desorption energy of what leaves", "definition": "The energy of the products apart less that of the path's end. It includes the surface's relaxation afterwards, and no barrier to it was searched for.", "eV": {"r²SCAN+rVV10": 0.29, "HSE06-D3(BJ)": 0.23, "rev-vdW-DF2": 0.25, "RPBE": -0.14, "ωB97M-V on a cluster": 0.26}, "agreement": "The slab's 3 methods with dispersion agree on the sign, and span 0.06 eV, or 21% of r²SCAN+rVV10's value. RPBE, without dispersion, has the opposite sign to r²SCAN+rVV10.", "zero_point_term_to_add_eV": {"r²SCAN+rVV10": -0.01}}], "rate_constants": {"about": "log₁₀ of rates in s⁻¹ over one saddle at one site, by harmonic transition-state theory. Each takes its method's energies, and r²SCAN+rVV10's quantum vibrations of the atoms that the zero-point terms cover, with those under 50 cm⁻¹ raised to that. The spread is that of the methods with dispersion. It isn't the whole error, since tunnelling, other paths, anharmonic motion and the other atoms' entropy are left out. None is given where a barrier is too low for the theory, or from a molecule that the method binds by under 3kT. They haven't been checked against measurements, and aren't rates of growth or etching.", "tables": [{"of": "From the gas over the saddle. It's for a free site and an ideal gas at 1 Torr, and holds while adsorbed molecules mostly desorb again. None is given where they would mostly fill the site.", "rates": [{"celsius": 25, "log10_per_second": {"r²SCAN+rVV10": -15.6, "HSE06-D3(BJ)": -20.4, "rev-vdW-DF2": -12.5, "RPBE": -18.8, "ωB97M-V on a cluster": -23.7}, "spread_in_decades": 11.2}, {"celsius": 250, "log10_per_second": {"r²SCAN+rVV10": -7.8, "HSE06-D3(BJ)": -10.5, "rev-vdW-DF2": -6.0, "RPBE": -9.6, "ωB97M-V on a cluster": -12.4}, "spread_in_decades": 6.4}, {"celsius": 600, "log10_per_second": {"r²SCAN+rVV10": -3.4, "HSE06-D3(BJ)": -5.0, "rev-vdW-DF2": -2.3, "RPBE": -4.5, "ωB97M-V on a cluster": -6.1}, "spread_in_decades": 3.8}]}, {"of": "From the path's start over the saddle. The molecule can desorb instead, so this doesn't rank gases by how readily they react.", "rates": [{"celsius": 25, "log10_per_second": {"r²SCAN+rVV10": -8.0, "HSE06-D3(BJ)": -12.0, "rev-vdW-DF2": -4.5, "RPBE": null, "ωB97M-V on a cluster": -15.3}, "spread_in_decades": 10.8}, {"celsius": 250, "log10_per_second": {"r²SCAN+rVV10": 1.1, "HSE06-D3(BJ)": -1.2, "rev-vdW-DF2": 3.1, "RPBE": null, "ωB97M-V on a cluster": -3.1}, "spread_in_decades": 6.2}, {"celsius": 600, "log10_per_second": {"r²SCAN+rVV10": 6.0, "HSE06-D3(BJ)": null, "rev-vdW-DF2": null, "RPBE": null, "ωB97M-V on a cluster": null}}]}, {"of": "Backwards from the path's end over the saddle. The molecule can desorb instead, so this doesn't rank gases by how readily they react.", "rates": [{"celsius": 25, "log10_per_second": {"r²SCAN+rVV10": -2.3, "HSE06-D3(BJ)": -4.7, "rev-vdW-DF2": 2.4, "RPBE": null, "ωB97M-V on a cluster": -7.6}, "spread_in_decades": 10.0}, {"celsius": 250, "log10_per_second": {"r²SCAN+rVV10": 4.0, "HSE06-D3(BJ)": 2.7, "rev-vdW-DF2": 6.7, "RPBE": null, "ωB97M-V on a cluster": 1.0}, "spread_in_decades": 5.7}, {"celsius": 600, "log10_per_second": {"r²SCAN+rVV10": 7.4, "HSE06-D3(BJ)": null, "rev-vdW-DF2": 9.0, "RPBE": null, "ωB97M-V on a cluster": 5.6}}]}]}, "notes": ["A separate search over sites and conformers found no product of this equation alone that lies more than 0.05 eV below this path's."], "states": {"about": "All of these are r²SCAN+rVV10's, unless a key names another method. An atom's number is its place in the cell, and a bonded neighbour is any atom within about 1.3 times the sum of the covalent radii, which at a saddle can be a mere contact. Energies count from the surface before the step, with any arriving gas far away. An imaginary wavenumber is from DFT's curvature along a direction that the optimiser's model gave, so its size is roughly a lower limit. Stiff vibrations are the harmonic ones above 1300 cm⁻¹, of the atoms around the reacting bonds alone. An atom's moment is that within its Voronoi cell. A slab's gap and edges are those of the whole thin slab at its k-points, surface states and underside included, so they aren't the material's own. Those points omit Γ, so they can overstate even the slab's gap, and serve only to compare states. Where a molecule has no bound empty level, its LUMO is a state of its box. The dipole is the whole cell's, and is positive where its positive end is on top. Bader's charges are left out where their basins were doubtful, and on a slab with covalent bonds between like atoms, where their signs can mislead. Hirshfeld's are on another scale, and are usually several times smaller. ", "in_order": [{"state": "the surface before the step", "is": "a minimum", "stiff_vibrations_per_cm": [2156], "bonded_neighbours_Å": {"Ge52": "Ge44 2.45, Ge45 2.45, Si49 2.46"}, "hirshfeld_charges_e": {"Ge52": 0.01}, "moments_muB": {"cell": 1.0, "Ge52": 0.59}, "gap_eV": {"r²SCAN+rVV10": 0.89, "HSE06-D3(BJ)": 1.24}, "band_edges_from_the_vacuum_eV": {"r²SCAN+rVV10": {"highest_filled": -4.99, "lowest_empty": -4.1}, "HSE06-D3(BJ)": {"highest_filled": -5.15, "lowest_empty": -3.92}}, "dipole_e_Å": -0.01}, {"state": "the arriving gas", "is": "a molecule of C₂F₆", "lengths_Å": {"F80–C81": 1.33}, "stiff_vibrations_per_cm": [1395], "bonded_neighbours_Å": {"F80": "C81 1.33", "C81": "F80 1.33, F83 1.33, F82 1.33, C84 1.55"}, "hirshfeld_charges_e": {"F80": -0.08, "C81": 0.25}, "homo_lumo_gap_eV": {"r²SCAN+rVV10": 9.82, "HSE06-D3(BJ)": 10.63}}, {"state": "the path's start", "is": "a minimum", "energy_eV": -0.24, "lengths_Å": {"Ge52–F80": 5.16, "F80–C81": 1.33}, "stiff_vibrations_per_cm": [1389, 2156], "bonded_neighbours_Å": {"Ge52": "Ge44 2.45, Ge45 2.46, Si49 2.46", "F80": "C81 1.33", "C81": "F80 1.33, F82 1.33, F83 1.33, C84 1.55"}, "hirshfeld_charges_e": {"Ge52": 0.01, "F80": -0.08, "C81": 0.26}, "moments_muB": {"cell": 1.0, "Ge52": 0.57}, "gap_eV": {"r²SCAN+rVV10": 0.88, "HSE06-D3(BJ)": 1.23}, "dipole_e_Å": 0.01}, {"state": "the saddle", "is": "a saddle", "energy_eV": 1.06, "lengths_Å": {"Ge52–F80": 2.09, "F80–C81": 1.75}, "angles_deg": {"C81–F80–Ge52": 170}, "imaginary_wavenumber_per_cm": 607, "stiff_vibrations_per_cm": [1348, 2159], "bonded_neighbours_Å": {"Ge52": "F80 2.09, Ge44 2.44, Ge45 2.45, Si49 2.46", "F80": "C81 1.75, Ge52 2.09", "C81": "F82 1.31, F83 1.31, F80 1.75, C84 1.51"}, "hirshfeld_charges_e": {"Ge52": 0.1, "F80": -0.19, "C81": 0.22}, "moments_muB": {"cell": 1.0, "C81": 0.34, "Ge52": 0.26}, "gap_eV": {"r²SCAN+rVV10": 0.79, "HSE06-D3(BJ)": 1.12}, "dipole_e_Å": -0.01}, {"state": "the path's end", "is": "a minimum", "energy_eV": 0.18, "lengths_Å": {"Ge52–F80": 1.78, "F80–C81": 2.84}, "stiff_vibrations_per_cm": [1389, 2168], "bonded_neighbours_Å": {"Ge52": "F80 1.78, Ge44 2.44, Ge45 2.45, Si49 2.46", "F80": "Ge52 1.78", "C81": "F82 1.32, F83 1.32, C84 1.51"}, "hirshfeld_charges_e": {"Ge52": 0.18, "F80": -0.26, "C81": 0.16}, "moments_muB": {"cell": 1.0, "C81": 0.73}, "gap_eV": {"r²SCAN+rVV10": 1.65, "HSE06-D3(BJ)": 2.04}, "dipole_e_Å": -0.23}, {"state": "the surface after the step", "is": "a minimum", "lengths_Å": {"Ge52–F80": 1.77}, "stiff_vibrations_per_cm": [2168], "bonded_neighbours_Å": {"Ge52": "F80 1.77, Ge44 2.44, Ge45 2.45, Si49 2.46", "F80": "Ge52 1.77"}, "hirshfeld_charges_e": {"Ge52": 0.18, "F80": -0.26}, "gap_eV": {"r²SCAN+rVV10": 1.65, "HSE06-D3(BJ)": 2.04}, "band_edges_from_the_vacuum_eV": {"r²SCAN+rVV10": {"highest_filled": -5.38, "lowest_empty": -3.73}, "HSE06-D3(BJ)": {"highest_filled": -5.6, "lowest_empty": -3.56}}, "dipole_e_Å": -0.22}, {"state": "the leaving gas", "is": "a molecule of C₂F₅", "stiff_vibrations_per_cm": [1390], "bonded_neighbours_Å": {"C81": "F83 1.32, F82 1.32, C84 1.51"}, "hirshfeld_charges_e": {"C81": 0.15}, "moments_muB": {"molecule": 1.0, "C81": 0.74}, "homo_lumo_gap_eV": {"r²SCAN+rVV10": 3.37, "HSE06-D3(BJ)": 4.39}}]}, "structures": {"about": "Positions in Å of the reacting groups and the atoms that hold them, with the vacuum along +z. The minima and saddles are r²SCAN+rVV10's. The slab is periodic in its plane, so two bonded atoms may be printed a cell apart.", "the path's start": "Ge44 6.83 1.43 13.95; Ge45 9.64 4.22 13.86; Si49 6.06 5.09 15.12; Ge52 7.78 3.32 15.19; F80 10.25 0.75 18.92; C81 9.38 -0.25 19.06; F82 9.05 -0.36 20.34; F83 9.95 -1.38 18.65; C84 8.12 0.04 18.22; F85 8.44 0.13 16.92; F86 7.57 1.19 18.60; F87 7.23 -0.94 18.38", "the saddle": "Ge44 6.83 1.41 13.94; Ge45 9.65 4.24 13.85; Si49 6.05 5.10 15.12; Ge52 7.76 3.34 15.12; F80 8.41 2.73 17.01; C81 9.05 1.97 18.45; F82 8.75 2.76 19.45; F83 10.34 1.90 18.24; C84 8.35 0.62 18.49; F85 8.56 -0.04 17.35; F86 7.04 0.80 18.67; F87 8.82 -0.13 19.51", "the path's end": "Ge44 6.82 1.40 13.96; Ge45 9.66 4.24 13.85; Si49 6.03 5.11 15.12; Ge52 7.74 3.35 15.09; F80 8.20 3.04 16.78; C81 9.24 1.38 18.85; F82 8.98 1.68 20.11; F83 10.52 1.11 18.66; C84 8.30 0.35 18.27; F85 8.52 0.19 16.95; F86 7.04 0.72 18.46; F87 8.47 -0.86 18.85"}, "run_times": ["search for the step's paths with the learned potential PET-MAD and D3(BJ) (87 atoms): 1,206 s on 16 vCPUs (AMD EPYC).", "starts for a second search with the learned potential PET-MAD and D3(BJ) (87 atoms): 177 s on 8 vCPUs (Intel Xeon).", "searches for saddles and their ends with a learned potential, and not DFT (87 atoms): 47 s on one shared H100.", "single points on a second search's paths with the learned potential PET-MAD and D3(BJ) (87 atoms): 72 s on 4 vCPUs (Intel Xeon).", "search for the lowest product with the learned potential PET-MAD and D3(BJ) (87 atoms): 185 s on 16 vCPUs (AMD EPYC).", "first guesses at the step's saddles with the learned potential PET-MAD and D3(BJ) (87 atoms): 375 s on 16 vCPUs (AMD EPYC).", "relaxations with a learned potential, and not DFT (80 atoms): 13 s on one shared H100.", "checks of the proposed structures with the learned potential PET-MAD and D3(BJ) (87 atoms): 46 s on 8 vCPUs (Intel Xeon).", "single points of a molecule or a capped cluster in HSE06-D3(BJ), ωB97M-V, r²SCAN+rVV10, in a triple-zeta basis, in PySCF, 4 runs (7 to 14 atoms): 71 to 225 s each on 8 vCPUs (AMD EPYC, Intel Xeon).", "single points of a molecule or a capped cluster in HSE06-D3(BJ), ωB97M-V, r²SCAN+rVV10, in a triple-zeta basis, in PySCF, 3 runs (21 atoms): 467 to 601 s each on 16 vCPUs (AMD EPYC)."]}